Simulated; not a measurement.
{"formula": "ScMgInGa", "space_group": "Pmmm", "property": "Bader charges", "method": {"name": "r²SCAN, with Bader's analysis of the density", "program": "our DFT code", "known_error": "In our tests on over 100 crystals, our DFT code's and VASP's mean charges of an element differed by 0.01 e in the median, and by about 0.3 e at most, in perchlorates, where our DFT code's match a calculation with all the electrons."}, "notes": ["A Bader charge is not an oxidation state: in a salt it's usually smaller, and in an alloy it also counts how the atoms share the space.", "Our own script averages the atoms' charges, and gives any maximum of the density on a bond between two like atoms of a non-metal or metalloid to those atoms.", "Electrons between the atoms, as in an electride, count as an atom's unless the density has a maximum there."], "values": {"mean_charges_e": {"Sc": 1.34, "Mg": 1.45, "In": -1.37, "Ga": -1.42}, "mean_basin_volumes_Å3": {"Sc": 12.9, "Mg": 7.0, "In": 31.4, "Ga": 28.3}}, "structure": {"cell": {"a": 4.202, "b": 4.315, "c": 4.394}, "sites": [["Sc", "1a", 0, 0, 0], ["Mg", "1g", 0, 0.5, 0.5], ["In", "1d", 0.5, 0, 0.5], ["Ga", "1f", 0.5, 0.5, 0]], "relaxed_in": "r²SCAN", "starting_structure": "a calculated one from the Alexandria database"}, "ground_state": {"method": "r²SCAN", "program": "our DFT code", "energy_above_hull_meV_per_atom": 23, "magnetic_order": "none"}, "run_times": {"this_property": ["Our DFT code, r²SCAN single point with Bader charges (4 atoms, 2,640 k-points): 29 s on 4 vCPUs (AMD EPYC)."]}}